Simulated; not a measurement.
{"material": "amorphous Y₀.₉Ti₀.₁O₁.₅₅ on 4H-SiC", "family": "amorphous insulators on GaN and silicon carbide", "design": {"channel": "4H-SiC", "host": "Y", "guest": "Ti", "share": 0.1, "nitrogen": 0}, "what": "one periodic stack of partly crystallised Y₀.₉Ti₀.₁O₁.₅₅ and 4H-SiC(0001), with two interfaces", "formula": "Ti4Y32C120H24O68Si120", "method": "Quenched from the melt with the learned potential PET-MAD, and partly relaxed in r²SCAN with the channel's inner planes held. The barriers use this stack's line-up, HSE06 edges for the channel, and dielectric-dependent PBE0 edges for the vibrating glass. The channel is two mirrored halves, whose backs are capped with hydrogen and face each other across a gap.", "check_against_measurements": {"summary": "Barriers for holes were compared with 18 photoemission values from three groups, mostly of simple oxides on GaN. A change of insulator within one group's values was 0.63 eV off, against 1.03 eV for predicting no change, but among the metal oxides alone it was hardly better than predicting no change. Barriers for electrons failed the same check (1.6 eV off, no better than no change), and oxynitrides, the interface's own dipole and the other properties are unchecked.", "properties": {"barrier for holes": {"bar": "missed, with an error in a change of 0.63 eV, where 0.5 was allowed and predicting no change gives 1.03", "least_change_taken_as_resolved": "0.65 eV"}}, "failed": {"barrier for electrons": "an error in a change of 1.63 eV, against a bar of 0.50 and 1.60 for predicting no change"}}, "known_limit": "Against 12 measured cases on GaN and SiC, ten of this method's conduction edges were within about 0.8 eV, as often high as low. MgO's was about 3 eV too low, and that of an oxide of Al and Ti 1.5 eV too high. So a change in the barrier for electrons between insulators was no better than predicting none.", "caveats": ["By our own rule, a cell is partly crystallised if its cations' strongest Bragg peak is over half a perfect crystal's. Glassy ones have 0.15 to 0.4 of it, and some lie between.", "The hybrid's gaps of these glasses can miss those of real films by about 2 eV either way. Silica's is 9.9 eV against a measured 8.9 (Afanas'ev and Stesmans, 2000), and MgO's barriers on GaN are 2.3 eV for holes and 0.1 for electrons, against a measured 1.2 and 2.8 (Supardan and colleagues, 2019)."], "caution": "Some of these results are doubtful; see the notes after them.", "quench_ps": 13.8, "partly_crystallised": true, "strongest_bragg_peak_of_the_cations": 0.668, "barriers_ev": {"electrons": -0.187, "holes": 2.794}, "r2scan_gap_at_one_k_point_ev": 2.046, "largest_force_left_ev_angstrom": 0.27, "structure_from_learned_potential": {"lattice_angstrom": [[9.228, 5.328, 0.0], [-9.228, 5.328, 0.0], [0.0, 0.0, 45.221]], "sites_fractional": [["Si", 0.9999, 0.5021, 0.6073], ["Si", 0.1642, 0.832, 0.6052], ["Si", 0.9978, 0.995, 0.6053], ["Si", 0.165, 0.3317, 0.607], ["Si", 0.3296, 0.6649, 0.6063], ["Si", 0.3281, 0.1631, 0.6067], ["Si", 0.5001, 0.5025, 0.6071], ["Si", 0.6655, 0.8349, 0.6077], ["Si", 0.4996, 0.0034, 0.6068], ["Si", 0.6622, 0.3347, 0.6055], ["Si", 0.8298, 0.6659, 0.6072], ["Si", 0.8303, 0.1686, 0.6061], ["C", 0.1649, 0.6656, 0.592], ["C", 0.3316, 0.9997, 0.5921], ["C", 0.1634, 0.1653, 0.5925], ["C", 0.3315, 0.4987, 0.5931], ["C", 0.4981, 0.8337, 0.5932], ["C", 0.4953, 0.3333, 0.5925], ["C", 0.6649, 0.668, 0.5927], ["C", 0.832, 0.0013, 0.5929], ["C", 0.6653, 0.1686, 0.5922], ["C", 0.8321, 0.5002, 0.5927], ["C", 0.997, 0.8302, 0.5916], ["C", 0.9996, 0.3343, 0.5929], ["Si", 0.1662, 0.6663, 0.5504], ["Si", 0.3331, 0.0, 0.5505], ["Si", 0.1662, 0.1666, 0.5506], ["Si", 0.3331, 0.4997, 0.5508], ["Si", 0.4996, 0.8333, 0.551], ["Si", 0.4991, 0.3335, 0.5506], ["Si", 0.6663, 0.6669, 0.5509], ["Si", 0.8328, 0.0001, 0.5507], ["Si", 0.6664, 0.1669, 0.5504], ["Si", 0.8334, 0.5003, 0.5508], ["Si", 0.9992, 0.8325, 0.5503], ["Si", 0.0, 0.3336, 0.5508], ["C", 0.1667, 0.5, 0.5365], ["C", 0.3333, 0.8333, 0.5365], ["C", 0.1667, 1.0, 0.5365], ["C", 0.3333, 0.3333, 0.5365], ["C", 0.5, 0.6667, 0.5365], ["C", 0.5, 0.1667, 0.5365], ["C", 0.6667, 0.5, 0.5365], ["C", 0.8333, 0.8333, 0.5365], ["C", 0.6667, 1.0, 0.5365], ["C", 0.8333, 0.3333, 0.5365], ["C", 0.0, 0.6667, 0.5365], ["C", 0.0, 0.1667, 0.5365], ["Si", 0.1667, 0.5, 0.4946], ["Si", 0.3333, 0.8333, 0.4946], ["Si", 0.1667, 1.0, 0.4946], ["Si", 0.3333, 0.3333, 0.4946], ["Si", 0.5, 0.6667, 0.4946], ["Si", 0.5, 0.1667, 0.4946], ["Si", 0.6667, 0.5, 0.4946], ["Si", 0.8333, 0.8333, 0.4946], ["Si", 0.6667, 1.0, 0.4946], ["Si", 0.8333, 0.3333, 0.4946], ["Si", 0.0, 0.6667, 0.4946], ["Si", 0.0, 0.1667, 0.4946], ["C", 0.1667, 0.6667, 0.4807], ["C", 0.3333, 0.0, 0.4807], ["C", 0.1667, 0.1667, 0.4807], ["C", 0.3333, 0.5, 0.4807], ["C", 0.5, 0.8333, 0.4807], ["C", 0.5, 0.3333, 0.4807], ["C", 0.6667, 0.6667, 0.4807], ["C", 0.8333, 0.0, 0.4807], ["C", 0.6667, 0.1667, 0.4807], ["C", 0.8333, 0.5, 0.4807], ["C", 0.0, 0.8333, 0.4807], ["C", 0.0, 0.3333, 0.4807], ["Si", 0.1667, 0.6667, 0.439], ["Si", 0.3333, 0.0, 0.439], ["Si", 0.1667, 0.1667, 0.439], ["Si", 0.3333, 0.5, 0.439], ["Si", 0.5, 0.8333, 0.439], ["Si", 0.5, 0.3333, 0.439], ["Si", 0.6667, 0.6667, 0.439], ["Si", 0.8333, 0.0, 0.439], ["Si", 0.6667, 0.1667, 0.439], ["Si", 0.8333, 0.5, 0.439], ["Si", 0.0, 0.8333, 0.439], ["Si", 0.0, 0.3333, 0.439], ["C", 1.0, 0.5, 0.4252], ["C", 0.1667, 0.8333, 0.4252], ["C", 0.0, 0.0, 0.4252], ["C", 0.1667, 0.3333, 0.4252], ["C", 0.3333, 0.6667, 0.4252], ["C", 0.3333, 0.1667, 0.4252], ["C", 0.5, 0.5, 0.4252], ["C", 0.6667, 0.8333, 0.4252], ["C", 0.5, 1.0, 0.4252], ["C", 0.6667, 0.3333, 0.4252], ["C", 0.8333, 0.6667, 0.4252], ["C", 0.8333, 0.1667, 0.4252], ["Si", 1.0, 0.5, 0.3833], ["Si", 0.1667, 0.8333, 0.3833], ["Si", 0.0, 0.0, 0.3833], ["Si", 0.1667, 0.3333, 0.3833], ["Si", 0.3333, 0.6667, 0.3833], ["Si", 0.3333, 0.1667, 0.3833], ["Si", 0.5, 0.5, 0.3833], ["Si", 0.6667, 0.8333, 0.3833], ["Si", 0.5, 1.0, 0.3833], ["Si", 0.6667, 0.3333, 0.3833], ["Si", 0.8333, 0.6667, 0.3833], ["Si", 0.8333, 0.1667, 0.3833], ["C", 0.1667, 0.6667, 0.3693], ["C", 0.3333, 0.0, 0.3693], ["C", 0.1667, 0.1667, 0.3693], ["C", 0.3333, 0.5, 0.3693], ["C", 0.5, 0.8333, 0.3693], ["C", 0.5, 0.3333, 0.3693], ["C", 0.6667, 0.6667, 0.3693], ["C", 0.8333, 0.0, 0.3693], ["C", 0.6667, 0.1667, 0.3693], ["C", 0.8333, 0.5, 0.3693], ["C", 0.0, 0.8333, 0.3693], ["C", 0.0, 0.3333, 0.3693], ["H", 0.1667, 0.6667, 0.3457], ["H", 0.3333, 0.0, 0.3457], ["H", 0.1667, 0.1667, 0.3457], ["H", 0.3333, 0.5, 0.3457], ["H", 0.5, 0.8333, 0.3457], ["H", 0.5, 0.3333, 0.3457], ["H", 0.6667, 0.6667, 0.3457], ["H", 0.8333, 0.0, 0.3457], ["H", 0.6667, 0.1667, 0.3457], ["H", 0.8333, 0.5, 0.3457], ["H", 0.0, 0.8333, 0.3457], ["H", 0.0, 0.3333, 0.3457], ["Si", 0.0044, 0.5067, 0.0001], ["Si", 0.169, 0.8398, 0.0001], ["Si", 0.9968, 0.9997, 0.0001], ["Si", 0.1661, 0.3429, 0.9997], ["Si", 0.3349, 0.6742, 0.9983], ["Si", 0.327, 0.1689, 0.9996], ["Si", 0.4982, 0.5011, 0.9994], ["Si", 0.6695, 0.839, 0.0004], ["Si", 0.5046, 0.0052, 0.0002], ["Si", 0.6609, 0.3315, 0.0002], ["Si", 0.8318, 0.6664, 0.9988], ["Si", 0.8363, 0.1753, 0.0003], ["C", 0.1693, 0.6728, 0.0137], ["C", 0.3357, 0.0056, 0.0135], ["C", 0.1624, 0.1705, 0.0134], ["C", 0.3347, 0.5064, 0.0131], ["C", 0.5013, 0.8368, 0.0136], ["C", 0.4963, 0.3342, 0.0137], ["C", 0.6669, 0.6687, 0.013], ["C", 0.8341, 0.0052, 0.014], ["C", 0.6678, 0.1705, 0.0144], ["C", 0.8318, 0.5004, 0.0128], ["C", 0.9982, 0.8333, 0.0135], ["C", 0.0014, 0.34, 0.0144], ["Si", 0.1674, 0.6677, 0.0555], ["Si", 0.3339, 0.0011, 0.0554], ["Si", 0.1658, 0.1675, 0.0554], ["Si", 0.3336, 0.5013, 0.0552], ["Si", 0.4999, 0.8335, 0.0555], ["Si", 0.4991, 0.3333, 0.0555], ["Si", 0.6668, 0.6669, 0.0553], ["Si", 0.8336, 0.001, 0.0557], ["Si", 0.6668, 0.1673, 0.0559], ["Si", 0.8331, 0.5001, 0.0553], ["Si", 0.9994, 0.8329, 0.0555], ["Si", 0.0003, 0.3344, 0.0558], ["C", 0.1667, 0.5, 0.0695], ["C", 0.3333, 0.8333, 0.0695], ["C", 0.1667, 1.0, 0.0695], ["C", 0.3333, 0.3333, 0.0695], ["C", 0.5, 0.6667, 0.0695], ["C", 0.5, 0.1667, 0.0695], ["C", 0.6667, 0.5, 0.0695], ["C", 0.8333, 0.8333, 0.0695], ["C", 0.6667, 1.0, 0.0695], ["C", 0.8333, 0.3333, 0.0695], ["C", 0.0, 0.6667, 0.0695], ["C", 0.0, 0.1667, 0.0695], ["Si", 0.1667, 0.5, 0.1114], ["Si", 0.3333, 0.8333, 0.1114], ["Si", 0.1667, 1.0, 0.1114], ["Si", 0.3333, 0.3333, 0.1114], ["Si", 0.5, 0.6667, 0.1114], ["Si", 0.5, 0.1667, 0.1114], ["Si", 0.6667, 0.5, 0.1114], ["Si", 0.8333, 0.8333, 0.1114], ["Si", 0.6667, 1.0, 0.1114], ["Si", 0.8333, 0.3333, 0.1114], ["Si", 0.0, 0.6667, 0.1114], ["Si", 0.0, 0.1667, 0.1114], ["C", 0.1667, 0.6667, 0.1253], ["C", 0.3333, 0.0, 0.1253], ["C", 0.1667, 0.1667, 0.1253], ["C", 0.3333, 0.5, 0.1253], ["C", 0.5, 0.8333, 0.1253], ["C", 0.5, 0.3333, 0.1253], ["C", 0.6667, 0.6667, 0.1253], ["C", 0.8333, 0.0, 0.1253], ["C", 0.6667, 0.1667, 0.1253], ["C", 0.8333, 0.5, 0.1253], ["C", 0.0, 0.8333, 0.1253], ["C", 0.0, 0.3333, 0.1253], ["Si", 0.1667, 0.6667, 0.167], ["Si", 0.3333, 0.0, 0.167], ["Si", 0.1667, 0.1667, 0.167], ["Si", 0.3333, 0.5, 0.167], ["Si", 0.5, 0.8333, 0.167], ["Si", 0.5, 0.3333, 0.167], ["Si", 0.6667, 0.6667, 0.167], ["Si", 0.8333, 0.0, 0.167], ["Si", 0.6667, 0.1667, 0.167], ["Si", 0.8333, 0.5, 0.167], ["Si", 0.0, 0.8333, 0.167], ["Si", 0.0, 0.3333, 0.167], ["C", 1.0, 0.5, 0.1808], ["C", 0.1667, 0.8333, 0.1808], ["C", 0.0, 0.0, 0.1808], ["C", 0.1667, 0.3333, 0.1808], ["C", 0.3333, 0.6667, 0.1808], ["C", 0.3333, 0.1667, 0.1808], ["C", 0.5, 0.5, 0.1808], ["C", 0.6667, 0.8333, 0.1808], ["C", 0.5, 1.0, 0.1808], ["C", 0.6667, 0.3333, 0.1808], ["C", 0.8333, 0.6667, 0.1808], ["C", 0.8333, 0.1667, 0.1808], ["Si", 1.0, 0.5, 0.2227], ["Si", 0.1667, 0.8333, 0.2227], ["Si", 0.0, 0.0, 0.2227], ["Si", 0.1667, 0.3333, 0.2227], ["Si", 0.3333, 0.6667, 0.2227], ["Si", 0.3333, 0.1667, 0.2227], ["Si", 0.5, 0.5, 0.2227], ["Si", 0.6667, 0.8333, 0.2227], ["Si", 0.5, 1.0, 0.2227], ["Si", 0.6667, 0.3333, 0.2227], ["Si", 0.8333, 0.6667, 0.2227], ["Si", 0.8333, 0.1667, 0.2227], ["C", 0.1667, 0.6667, 0.2367], ["C", 0.3333, 0.0, 0.2367], ["C", 0.1667, 0.1667, 0.2367], ["C", 0.3333, 0.5, 0.2367], ["C", 0.5, 0.8333, 0.2367], ["C", 0.5, 0.3333, 0.2367], ["C", 0.6667, 0.6667, 0.2367], ["C", 0.8333, 0.0, 0.2367], ["C", 0.6667, 0.1667, 0.2367], ["C", 0.8333, 0.5, 0.2367], ["C", 0.0, 0.8333, 0.2367], ["C", 0.0, 0.3333, 0.2367], ["H", 0.1667, 0.6667, 0.2603], ["H", 0.3333, 0.0, 0.2603], ["H", 0.1667, 0.1667, 0.2603], ["H", 0.3333, 0.5, 0.2603], ["H", 0.5, 0.8333, 0.2603], ["H", 0.5, 0.3333, 0.2603], ["H", 0.6667, 0.6667, 0.2603], ["H", 0.8333, 0.0, 0.2603], ["H", 0.6667, 0.1667, 0.2603], ["H", 0.8333, 0.5, 0.2603], ["H", 0.0, 0.8333, 0.2603], ["H", 0.0, 0.3333, 0.2603], ["O", 0.9638, 0.4137, 0.9038], ["Y", 0.9961, 0.8157, 0.6735], ["O", 0.2883, 0.7735, 0.7656], ["O", 0.8032, 0.7873, 0.9022], ["Y", 0.3424, 0.8465, 0.6687], ["O", 0.3834, 0.9059, 0.8525], ["O", 0.5212, 0.8193, 0.9123], ["O", 0.2749, 0.3126, 0.7957], ["O", 0.9162, 0.097, 0.7583], ["O", 0.4459, 0.116, 0.9079], ["O", 0.0131, 0.0121, 0.7041], ["O", 0.9777, 0.2125, 0.8518], ["O", 0.195, 0.4563, 0.7485], ["O", 0.6351, 0.1412, 0.8158], ["Y", 0.3637, 0.3944, 0.749], ["O", 0.9693, 0.7718, 0.8563], ["O", 0.0326, 0.0256, 0.8204], ["O", 0.8387, 0.1849, 0.9645], ["Y", 0.736, 0.5938, 0.8654], ["O", 0.1609, 0.3259, 0.6442], ["O", 0.8881, 0.4823, 0.7549], ["Y", 0.9428, 0.9694, 0.8697], ["O", 0.5027, 0.5064, 0.6439], ["O", 0.9989, 0.9846, 0.6417], ["Ti", 0.2313, 0.1443, 0.8133], ["O", 0.7666, 0.6234, 0.8029], ["Y", 0.5284, 0.1627, 0.8617], ["O", 0.0142, 0.5159, 0.9638], ["O", 0.3944, 0.439, 0.6997], ["O", 0.8282, 0.6571, 0.9616], ["O", 0.1067, 0.014, 0.9038], ["Y", 0.9653, 0.3255, 0.7454], ["O", 0.6665, 0.4894, 0.91], ["Y", 0.8289, 0.4577, 0.9364], ["Y", 0.5053, 0.8074, 0.7414], ["O", 0.065, 0.6406, 0.8178], ["O", 0.5891, 0.3585, 0.7651], ["Y", 0.2384, 0.4955, 0.6802], ["O", 0.5187, 0.0073, 0.964], ["Ti", 0.89, 0.9464, 0.735], ["O", 0.9177, 0.1205, 0.9081], ["O", 0.4151, 0.7185, 0.6977], ["O", 0.6793, 0.8464, 0.9641], ["Y", 0.1177, 0.1749, 0.935], ["Y", 0.596, 0.6964, 0.8055], ["O", 0.7934, 0.6821, 0.7038], ["Y", 0.8228, 0.3488, 0.6699], ["Y", 0.4409, 0.9317, 0.8017], ["O", 0.542, 0.6173, 0.7585], ["Y", 0.183, 0.5686, 0.7904], ["O", 0.7244, 0.882, 0.8415], ["O", 0.6329, 0.2922, 0.7034], ["O", 0.4997, 0.4962, 0.9631], ["O", 0.0001, 0.5006, 0.6437], ["Y", 0.7716, 0.3881, 0.8033], ["O", 0.9946, 0.3249, 0.6961], ["O", 0.3839, 0.6866, 0.8165], ["Ti", 0.8913, 0.2415, 0.8833], ["O", 0.9585, 0.8354, 0.7574], ["Y", 0.3043, 0.409, 0.8623], ["O", 0.3096, 0.1707, 0.9635], ["O", 0.3349, 0.2102, 0.8474], ["Y", 0.5007, 0.7832, 0.8652], ["Y", 0.8293, 0.0892, 0.8078], ["O", 0.4902, 0.0297, 0.7479], ["O", 0.1631, 0.3599, 0.9635], ["O", 0.3488, 0.1749, 0.7311], ["O", 0.3001, 0.3642, 0.9085], ["O", 0.9379, 0.3246, 0.7951], ["Y", 0.4681, 0.3055, 0.931], ["O", 0.3317, 0.6837, 0.9619], ["O", 0.6475, 0.3234, 0.9636], ["O", 0.6698, 0.8386, 0.6437], ["O", 0.7132, 0.8852, 0.718], ["O", 0.8278, 0.6686, 0.6432], ["Y", 0.0047, 0.8274, 0.9313], ["O", 0.5011, 0.0116, 0.6426], ["Y", 0.6152, 0.6927, 0.6788], ["Y", 0.2239, 0.9267, 0.744], ["O", 0.6974, 0.135, 0.8867], ["O", 0.7052, 0.389, 0.8497], ["O", 0.3181, 0.6568, 0.6427], ["O", 0.1822, 0.8368, 0.7015], ["O", 0.9933, 0.9878, 0.9638], ["Y", 0.9834, 0.1411, 0.6684], ["O", 0.2534, 0.9973, 0.7949], ["O", 0.3217, 0.1602, 0.6427], ["O", 0.6538, 0.3368, 0.6419], ["O", 0.1378, 0.7273, 0.9114], ["Y", 0.7668, 0.5927, 0.7477], ["O", 0.2652, 0.5883, 0.8772], ["O", 0.1763, 0.8545, 0.9641], ["O", 0.6258, 0.8987, 0.7849], ["Ti", 0.5325, 0.2135, 0.7377], ["Y", 0.3507, 0.9043, 0.9311], ["Y", 0.7008, 0.0249, 0.9335], ["O", 0.83, 0.1775, 0.6431], ["Y", 0.1852, 0.5318, 0.9288], ["O", 0.5263, 0.5822, 0.8548], ["Y", 0.6209, 0.675, 0.9323], ["Y", 0.4708, 0.3163, 0.6708], ["O", 0.1618, 0.8267, 0.6414], ["Y", 0.9941, 0.7984, 0.8071], ["Y", 0.1559, 0.7163, 0.863]]}, "structure_after_r2scan": {"lattice_angstrom": [[9.228, 5.328, 0.0], [-9.228, 5.328, 0.0], [0.0, 0.0, 45.221]], "sites_fractional": [["Si", 0.0001, 0.5022, 0.6067], ["Si", 0.1682, 0.8314, 0.6049], ["Si", 0.9993, 0.9936, 0.6052], ["Si", 0.1648, 0.3294, 0.6062], ["Si", 0.3295, 0.6619, 0.6056], ["Si", 0.3284, 0.1617, 0.6063], ["Si", 0.4989, 0.4996, 0.6071], ["Si", 0.6654, 0.8343, 0.6074], ["Si", 0.5003, 0.0031, 0.6067], ["Si", 0.6654, 0.3343, 0.6055], ["Si", 0.83, 0.6663, 0.6071], ["Si", 0.8322, 0.1674, 0.606], ["C", 0.1659, 0.6645, 0.5916], ["C", 0.3331, 0.9996, 0.5918], ["C", 0.1639, 0.1637, 0.5921], ["C", 0.3319, 0.4966, 0.5927], ["C", 0.4981, 0.8327, 0.5932], ["C", 0.4972, 0.3321, 0.5929], ["C", 0.6642, 0.6665, 0.593], ["C", 0.833, 0.9999, 0.593], ["C", 0.6669, 0.1678, 0.5923], ["C", 0.8325, 0.5009, 0.5926], ["C", 0.9989, 0.8289, 0.5919], ["C", 0.9999, 0.3339, 0.5928], ["Si", 0.1663, 0.6661, 0.5502], ["Si", 0.3334, 1.0, 0.5504], ["Si", 0.1661, 0.1661, 0.5504], ["Si", 0.3332, 0.4992, 0.5506], ["Si", 0.4996, 0.8332, 0.5509], ["Si", 0.4994, 0.3333, 0.5507], ["Si", 0.666, 0.6664, 0.5509], ["Si", 0.8331, 1.0, 0.5507], ["Si", 0.6667, 0.1668, 0.5505], ["Si", 0.8334, 0.5005, 0.5507], ["Si", 0.9996, 0.8321, 0.5503], ["Si", 1.0, 0.3335, 0.5507], ["C", 0.1667, 0.5, 0.5365], ["C", 0.3333, 0.8333, 0.5365], ["C", 0.1667, 1.0, 0.5365], ["C", 0.3333, 0.3333, 0.5365], ["C", 0.5, 0.6667, 0.5365], ["C", 0.5, 0.1667, 0.5365], ["C", 0.6667, 0.5, 0.5365], ["C", 0.8333, 0.8333, 0.5365], ["C", 0.6667, 1.0, 0.5365], ["C", 0.8333, 0.3333, 0.5365], ["C", 0.0, 0.6667, 0.5365], ["C", 0.0, 0.1667, 0.5365], ["Si", 0.1667, 0.5, 0.4946], ["Si", 0.3333, 0.8333, 0.4946], ["Si", 0.1667, 1.0, 0.4946], ["Si", 0.3333, 0.3333, 0.4946], ["Si", 0.5, 0.6667, 0.4946], ["Si", 0.5, 0.1667, 0.4946], ["Si", 0.6667, 0.5, 0.4946], ["Si", 0.8333, 0.8333, 0.4946], ["Si", 0.6667, 1.0, 0.4946], ["Si", 0.8333, 0.3333, 0.4946], ["Si", 0.0, 0.6667, 0.4946], ["Si", 0.0, 0.1667, 0.4946], ["C", 0.1667, 0.6667, 0.4807], ["C", 0.3333, 0.0, 0.4807], ["C", 0.1667, 0.1667, 0.4807], ["C", 0.3333, 0.5, 0.4807], ["C", 0.5, 0.8333, 0.4807], ["C", 0.5, 0.3333, 0.4807], ["C", 0.6667, 0.6667, 0.4807], ["C", 0.8333, 0.0, 0.4807], ["C", 0.6667, 0.1667, 0.4807], ["C", 0.8333, 0.5, 0.4807], ["C", 0.0, 0.8333, 0.4807], ["C", 0.0, 0.3333, 0.4807], ["Si", 0.1667, 0.6667, 0.439], ["Si", 0.3333, 0.0, 0.439], ["Si", 0.1667, 0.1667, 0.439], ["Si", 0.3333, 0.5, 0.439], ["Si", 0.5, 0.8333, 0.439], ["Si", 0.5, 0.3333, 0.439], ["Si", 0.6667, 0.6667, 0.439], ["Si", 0.8333, 0.0, 0.439], ["Si", 0.6667, 0.1667, 0.439], ["Si", 0.8333, 0.5, 0.439], ["Si", 0.0, 0.8333, 0.439], ["Si", 0.0, 0.3333, 0.439], ["C", 1.0, 0.5, 0.4252], ["C", 0.1667, 0.8333, 0.4252], ["C", 0.0, 0.0, 0.4252], ["C", 0.1667, 0.3333, 0.4252], ["C", 0.3333, 0.6667, 0.4252], ["C", 0.3333, 0.1667, 0.4252], ["C", 0.5, 0.5, 0.4252], ["C", 0.6667, 0.8333, 0.4252], ["C", 0.5, 1.0, 0.4252], ["C", 0.6667, 0.3333, 0.4252], ["C", 0.8333, 0.6667, 0.4252], ["C", 0.8333, 0.1667, 0.4252], ["Si", 1.0, 0.5, 0.3833], ["Si", 0.1667, 0.8333, 0.3833], ["Si", 0.0, 0.0, 0.3833], ["Si", 0.1667, 0.3333, 0.3833], ["Si", 0.3333, 0.6667, 0.3833], ["Si", 0.3333, 0.1667, 0.3833], ["Si", 0.5, 0.5, 0.3833], ["Si", 0.6667, 0.8333, 0.3833], ["Si", 0.5, 1.0, 0.3833], ["Si", 0.6667, 0.3333, 0.3833], ["Si", 0.8333, 0.6667, 0.3833], ["Si", 0.8333, 0.1667, 0.3833], ["C", 0.1667, 0.6667, 0.3693], ["C", 0.3333, 0.0, 0.3693], ["C", 0.1667, 0.1667, 0.3693], ["C", 0.3333, 0.5, 0.3693], ["C", 0.5, 0.8333, 0.3693], ["C", 0.5, 0.3333, 0.3693], ["C", 0.6667, 0.6667, 0.3693], ["C", 0.8333, 0.0, 0.3693], ["C", 0.6667, 0.1667, 0.3693], ["C", 0.8333, 0.5, 0.3693], ["C", 0.0, 0.8333, 0.3693], ["C", 0.0, 0.3333, 0.3693], ["H", 0.1667, 0.6667, 0.3457], ["H", 0.3333, 0.0, 0.3457], ["H", 0.1667, 0.1667, 0.3457], ["H", 0.3333, 0.5, 0.3457], ["H", 0.5, 0.8333, 0.3457], ["H", 0.5, 0.3333, 0.3457], ["H", 0.6667, 0.6667, 0.3457], ["H", 0.8333, 0.0, 0.3457], ["H", 0.6667, 0.1667, 0.3457], ["H", 0.8333, 0.5, 0.3457], ["H", 0.0, 0.8333, 0.3457], ["H", 0.0, 0.3333, 0.3457], ["Si", 0.0064, 0.5058, 0.0002], ["Si", 0.1708, 0.8374, 0.0004], ["Si", 0.9973, 0.996, 0.9997], ["Si", 0.1661, 0.3384, 0.9993], ["Si", 0.3355, 0.6714, 0.9987], ["Si", 0.3292, 0.1661, 0.9997], ["Si", 0.498, 0.4978, 0.9992], ["Si", 0.6699, 0.8363, 0.0006], ["Si", 0.5058, 0.0023, 0.0004], ["Si", 0.6606, 0.3291, 0.0009], ["Si", 0.832, 0.6637, 0.9991], ["Si", 0.8356, 0.1754, 0.9996], ["C", 0.1702, 0.671, 0.014], ["C", 0.3371, 0.0034, 0.0136], ["C", 0.1634, 0.1674, 0.013], ["C", 0.3342, 0.503, 0.0128], ["C", 0.502, 0.8341, 0.0138], ["C", 0.4966, 0.3325, 0.014], ["C", 0.6668, 0.6662, 0.013], ["C", 0.8351, 0.0048, 0.0133], ["C", 0.6679, 0.1684, 0.0146], ["C", 0.8329, 0.4983, 0.0128], ["C", 0.9993, 0.831, 0.0135], ["C", 0.002, 0.3379, 0.014], ["Si", 0.1675, 0.6673, 0.0556], ["Si", 0.3343, 0.0008, 0.0555], ["Si", 0.1658, 0.1669, 0.0552], ["Si", 0.3335, 0.5007, 0.0551], ["Si", 0.5, 0.833, 0.0555], ["Si", 0.499, 0.3329, 0.0557], ["Si", 0.6665, 0.6663, 0.0553], ["Si", 0.8338, 0.0013, 0.0554], ["Si", 0.6668, 0.1667, 0.0559], ["Si", 0.8334, 0.4997, 0.0553], ["Si", 0.9995, 0.8324, 0.0554], ["Si", 0.0003, 0.3339, 0.0556], ["C", 0.1667, 0.5, 0.0695], ["C", 0.3333, 0.8333, 0.0695], ["C", 0.1667, 1.0, 0.0695], ["C", 0.3333, 0.3333, 0.0695], ["C", 0.5, 0.6667, 0.0695], ["C", 0.5, 0.1667, 0.0695], ["C", 0.6667, 0.5, 0.0695], ["C", 0.8333, 0.8333, 0.0695], ["C", 0.6667, 1.0, 0.0695], ["C", 0.8333, 0.3333, 0.0695], ["C", 0.0, 0.6667, 0.0695], ["C", 0.0, 0.1667, 0.0695], ["Si", 0.1667, 0.5, 0.1114], ["Si", 0.3333, 0.8333, 0.1114], ["Si", 0.1667, 1.0, 0.1114], ["Si", 0.3333, 0.3333, 0.1114], ["Si", 0.5, 0.6667, 0.1114], ["Si", 0.5, 0.1667, 0.1114], ["Si", 0.6667, 0.5, 0.1114], ["Si", 0.8333, 0.8333, 0.1114], ["Si", 0.6667, 1.0, 0.1114], ["Si", 0.8333, 0.3333, 0.1114], ["Si", 0.0, 0.6667, 0.1114], ["Si", 0.0, 0.1667, 0.1114], ["C", 0.1667, 0.6667, 0.1253], ["C", 0.3333, 0.0, 0.1253], ["C", 0.1667, 0.1667, 0.1253], ["C", 0.3333, 0.5, 0.1253], ["C", 0.5, 0.8333, 0.1253], ["C", 0.5, 0.3333, 0.1253], ["C", 0.6667, 0.6667, 0.1253], ["C", 0.8333, 0.0, 0.1253], ["C", 0.6667, 0.1667, 0.1253], ["C", 0.8333, 0.5, 0.1253], ["C", 0.0, 0.8333, 0.1253], ["C", 0.0, 0.3333, 0.1253], ["Si", 0.1667, 0.6667, 0.167], ["Si", 0.3333, 0.0, 0.167], ["Si", 0.1667, 0.1667, 0.167], ["Si", 0.3333, 0.5, 0.167], ["Si", 0.5, 0.8333, 0.167], ["Si", 0.5, 0.3333, 0.167], ["Si", 0.6667, 0.6667, 0.167], ["Si", 0.8333, 0.0, 0.167], ["Si", 0.6667, 0.1667, 0.167], ["Si", 0.8333, 0.5, 0.167], ["Si", 0.0, 0.8333, 0.167], ["Si", 0.0, 0.3333, 0.167], ["C", 1.0, 0.5, 0.1808], ["C", 0.1667, 0.8333, 0.1808], ["C", 0.0, 0.0, 0.1808], ["C", 0.1667, 0.3333, 0.1808], ["C", 0.3333, 0.6667, 0.1808], ["C", 0.3333, 0.1667, 0.1808], ["C", 0.5, 0.5, 0.1808], ["C", 0.6667, 0.8333, 0.1808], ["C", 0.5, 1.0, 0.1808], ["C", 0.6667, 0.3333, 0.1808], ["C", 0.8333, 0.6667, 0.1808], ["C", 0.8333, 0.1667, 0.1808], ["Si", 1.0, 0.5, 0.2227], ["Si", 0.1667, 0.8333, 0.2227], ["Si", 0.0, 0.0, 0.2227], ["Si", 0.1667, 0.3333, 0.2227], ["Si", 0.3333, 0.6667, 0.2227], ["Si", 0.3333, 0.1667, 0.2227], ["Si", 0.5, 0.5, 0.2227], ["Si", 0.6667, 0.8333, 0.2227], ["Si", 0.5, 1.0, 0.2227], ["Si", 0.6667, 0.3333, 0.2227], ["Si", 0.8333, 0.6667, 0.2227], ["Si", 0.8333, 0.1667, 0.2227], ["C", 0.1667, 0.6667, 0.2367], ["C", 0.3333, 0.0, 0.2367], ["C", 0.1667, 0.1667, 0.2367], ["C", 0.3333, 0.5, 0.2367], ["C", 0.5, 0.8333, 0.2367], ["C", 0.5, 0.3333, 0.2367], ["C", 0.6667, 0.6667, 0.2367], ["C", 0.8333, 0.0, 0.2367], ["C", 0.6667, 0.1667, 0.2367], ["C", 0.8333, 0.5, 0.2367], ["C", 0.0, 0.8333, 0.2367], ["C", 0.0, 0.3333, 0.2367], ["H", 0.1667, 0.6667, 0.2603], ["H", 0.3333, 0.0, 0.2603], ["H", 0.1667, 0.1667, 0.2603], ["H", 0.3333, 0.5, 0.2603], ["H", 0.5, 0.8333, 0.2603], ["H", 0.5, 0.3333, 0.2603], ["H", 0.6667, 0.6667, 0.2603], ["H", 0.8333, 0.0, 0.2603], ["H", 0.6667, 0.1667, 0.2603], ["H", 0.8333, 0.5, 0.2603], ["H", 0.0, 0.8333, 0.2603], ["H", 0.0, 0.3333, 0.2603], ["O", 0.9766, 0.3927, 0.9046], ["Y", 0.015, 0.8145, 0.6726], ["O", 0.3071, 0.7572, 0.7652], ["O", 0.8132, 0.7696, 0.9014], ["Y", 0.3571, 0.8368, 0.6683], ["O", 0.4013, 0.8909, 0.8521], ["O", 0.5308, 0.8073, 0.9124], ["O", 0.2904, 0.2911, 0.7955], ["O", 0.9291, 0.082, 0.7575], ["O", 0.4635, 0.107, 0.9081], ["O", 0.0266, 0.0047, 0.7032], ["O", 0.9976, 0.1956, 0.8527], ["O", 0.2113, 0.4389, 0.7499], ["O", 0.6523, 0.1244, 0.8154], ["Y", 0.3781, 0.3759, 0.7492], ["O", 0.9824, 0.7555, 0.8561], ["O", 0.0469, 0.0075, 0.8203], ["O", 0.8336, 0.1932, 0.9634], ["Y", 0.7489, 0.5767, 0.8664], ["O", 0.1611, 0.3194, 0.6431], ["O", 0.9112, 0.4726, 0.7554], ["Y", 0.957, 0.9522, 0.8699], ["O", 0.4971, 0.4985, 0.6445], ["O", 0.0018, 0.9806, 0.6416], ["Ti", 0.2457, 0.125, 0.8137], ["O", 0.7836, 0.6089, 0.8016], ["Y", 0.5419, 0.1468, 0.8617], ["O", 0.0198, 0.5177, 0.9636], ["O", 0.4033, 0.4147, 0.7006], ["O", 0.826, 0.653, 0.9619], ["O", 0.1177, 0.9958, 0.9048], ["Y", 0.9826, 0.3124, 0.7451], ["O", 0.6823, 0.4728, 0.9106], ["Y", 0.8312, 0.4221, 0.9374], ["Y", 0.5214, 0.7858, 0.7405], ["O", 0.0841, 0.6292, 0.8178], ["O", 0.6103, 0.3403, 0.7653], ["Y", 0.2665, 0.4864, 0.6783], ["O", 0.5227, 0.0015, 0.9643], ["Ti", 0.9073, 0.932, 0.7343], ["O", 0.9233, 0.0978, 0.9088], ["O", 0.4343, 0.7052, 0.6965], ["O", 0.682, 0.8417, 0.9642], ["Y", 0.1281, 0.1615, 0.9352], ["Y", 0.6112, 0.6785, 0.8055], ["O", 0.8184, 0.6697, 0.7036], ["Y", 0.8359, 0.349, 0.6701], ["Y", 0.4595, 0.9143, 0.8013], ["O", 0.5577, 0.5986, 0.7584], ["Y", 0.1985, 0.5534, 0.7905], ["O", 0.7392, 0.8651, 0.8412], ["O", 0.6424, 0.2798, 0.7035], ["O", 0.4989, 0.4893, 0.9627], ["O", 0.9974, 0.5045, 0.643], ["Y", 0.7857, 0.3707, 0.803], ["O", 0.0103, 0.323, 0.6961], ["O", 0.4004, 0.669, 0.8163], ["Ti", 0.9062, 0.2225, 0.8837], ["O", 0.9783, 0.8233, 0.7569], ["Y", 0.3151, 0.3919, 0.8622], ["O", 0.3153, 0.1649, 0.9634], ["O", 0.3468, 0.1918, 0.8479], ["Y", 0.5164, 0.7664, 0.8656], ["Y", 0.8458, 0.0726, 0.8073], ["O", 0.5095, 0.0127, 0.7469], ["O", 0.1625, 0.3485, 0.9628], ["O", 0.3615, 0.155, 0.7327], ["O", 0.3097, 0.3462, 0.9079], ["O", 0.953, 0.3078, 0.7952], ["Y", 0.4768, 0.2959, 0.9309], ["O", 0.3338, 0.6808, 0.9622], ["O", 0.6449, 0.3176, 0.9645], ["O", 0.6688, 0.8385, 0.6436], ["O", 0.7301, 0.8654, 0.7173], ["O", 0.8253, 0.6743, 0.6435], ["Y", 0.0097, 0.8081, 0.932], ["O", 0.5022, 0.0121, 0.6426], ["Y", 0.6467, 0.6882, 0.6756], ["Y", 0.2403, 0.9088, 0.7442], ["O", 0.7118, 0.1215, 0.8862], ["O", 0.7171, 0.3732, 0.8492], ["O", 0.3174, 0.6485, 0.642], ["O", 0.1995, 0.8308, 0.701], ["O", 0.9938, 0.9789, 0.9635], ["Y", 0.9891, 0.1366, 0.6683], ["O", 0.2719, 0.981, 0.7955], ["O", 0.3208, 0.1574, 0.6424], ["O", 0.6648, 0.3384, 0.6421], ["O", 0.1499, 0.7137, 0.9111], ["Y", 0.7856, 0.578, 0.7474], ["O", 0.2783, 0.5738, 0.8767], ["O", 0.1818, 0.8497, 0.9642], ["O", 0.643, 0.8803, 0.7844], ["Ti", 0.5464, 0.1956, 0.7378], ["Y", 0.3551, 0.8933, 0.9319], ["Y", 0.7036, 0.0154, 0.9338], ["O", 0.8369, 0.1766, 0.6432], ["Y", 0.1959, 0.5238, 0.9293], ["O", 0.5393, 0.5637, 0.8549], ["Y", 0.6399, 0.6679, 0.9343], ["Y", 0.4791, 0.3011, 0.6703], ["O", 0.1751, 0.8263, 0.641], ["Y", 0.0087, 0.7817, 0.8071], ["Y", 0.1737, 0.705, 0.8629]]}, "definitions": "The barrier for holes is the channel's valence edge less the insulator's, and that for electrons is the insulator's conduction edge less the channel's. By our own rule, the glass's valence edge passes over one filled level for every 20 anions, which in oxides usually puts it 0.2 to 0.7 eV under the highest, and with nitrogen can put it further. Its conduction edge passes over up to as many empty levels that are spread over fewer than ten atoms.", "notes_on_the_results": {"caveats": ["Half or more of this design's stacks partly crystallised, so its mean barriers aren't those of a wholly amorphous insulator."]}, "run_times": ["r²SCAN and HSE06 on the channel's crystal (8 atoms): 8 s on 16 vCPUs (Intel Xeon).", "melt, quench and vibrations of the glass with PET-MAD, 6 runs (102 atoms): 833 to 969 s each on 4 vCPUs (Intel Xeon).", "r²SCAN relaxation of the glass in the DFT code, 6 runs (102 atoms): 126 to 508 s each on 16 vCPUs (AMD EPYC, Intel Xeon).", "levels of the glass in the DFT code, once with HSE06 and twice with dielectric-dependent PBE0, 6 runs (102 atoms): 222 to 388 s each on 16 vCPUs (AMD EPYC, Intel Xeon).", "melt and quench of the insulator on the channel with PET-MAD, 10 runs (272 atoms): 815 to 1,704 s each on 16 vCPUs (AMD EPYC, Intel Xeon).", "r²SCAN relaxation of the stack in the DFT code, 10 runs (368 atoms): 173 to 421 s each on 16 vCPUs (AMD EPYC, Intel Xeon)."]}